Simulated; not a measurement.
{"formula": "KIn2PuBr6", "space_group": "R3", "property": "relaxed structure and formation energy", "method": {"name": "r²SCAN+U (U = 1 eV on Pu)", "program": "dft", "known_error": "On 18 oxides and halides of Np and Pu in our tests, each left out of the fit of its elements' energies, it missed measured formation enthalpies by 0.04 eV per atom on average, but, partly against estimated enthalpies, it put some halides 0.05 to 0.27 too low."}, "notes": ["A learned potential took the relaxation's first steps, and DFT finished it. No distortion of lower symmetry was looked for, except any that an order of spins or orbitals brings, so the crystal may be unstable against one.", "The values with spin–orbit coupling rest on a further run, with no atom moved and the spins started along c. All the others leave it out.", "The hull is built from a list of measured and predicted phases of these elements, in the same method. Most of those were relaxed by a learned potential and then loosely by DFT, which in a few left the potential's cell as it was.", "The energies of the metals with a U, and of O₂, F₂ and Cl₂, each have a shift that is fitted to measured formation enthalpies.", "The density takes Pu's mass number as 244.", "A label such as In1 counts that element's sites, in the structure's order.", "The formation energy is relative to bcc K, tetragonal In, Pu's fitted energy and solid Br₂.", "Our list of phases has no other structure of this formula, so none was compared.", "The moments on plutonium are the spins alone, without the orbital moment, which opposes the spin and is usually as large or larger. The real moments on plutonium, and their order, may be quite different, or they may vanish. With five 5f electrons plutonium's real moment is about 1 μB at most, and with six it is zero, so a larger spin here doesn't mean a larger real moment.", "Plutonium has no stable isotope, so this crystal is radioactive.", "The formation energy isn't corrected for spin–orbit coupling.", "In our tests on NpO₂ and PuO₂, the gap in r²SCAN+U was 0.9 to 1.4 eV too narrow (against the measured gaps in McCleskey et al., J. Appl. Phys. 113, 013515, 2013).", "r²SCAN+U can choose the wrong magnetic order, or give one to a crystal that really has none."], "caution": "Some of these results are doubtful; see the notes after them.", "values": {"formation_energy_eV_per_atom": -1.486, "energy_above_hull_meV_per_atom": 31, "band_gap_eV": 1.75, "gap_is_direct": false, "least_direct_gap_eV": 1.78, "density_g_per_cm3": 4.2, "volume_Å3_per_atom": 39.25, "magnetic_order": "ferromagnetic", "kind_of_order_is_decided_in_this_method": false, "net_moment_μB_per_formula_unit": 5.0, "band_gap_with_spin_orbit_eV": 1.81, "dimensions_of_bonding": 3, "is_polar": true, "nearest_neighbours_Å": {"Pu–Br": 2.88, "K–Br": 3.21, "In–Br": 3.23}, "neighbours": {"K": "6 Br (3 at 3.21 and 3 at 3.30 Å) [KBr₆ octahedron, angles 83 to 105°]", "In1": "6 Br (3 at 3.32 and 3 at 3.33 Å)", "In2": "6 Br (3 at 3.23 and 3 at 3.44 Å)", "Pu": "6 Br (3 at 2.88 and 3 at 2.91 Å) [PuBr₆ octahedron, angles 83 to 96°]", "Br1": "1 Pu at 2.91 Å, 1 K at 3.21 Å and 2 In at 3.23 and 3.32 Å", "Br2": "1 Pu at 2.88 Å, 1 K at 3.30 Å and 2 In at 3.33 and 3.44 Å"}, "lowest_mixture_of_other_formulas": [{"formula": "InBr", "space_group": "Cmcm", "share_of_atoms": 0.4, "formation_energy_eV_per_atom": -0.765, "structure_is_from": "the Materials Project"}, {"formula": "K2PuBr5", "space_group": "Pnma", "share_of_atoms": 0.4, "formation_energy_eV_per_atom": -2.038, "structure_is_by_analogy": true}, {"formula": "PuBr3", "space_group": "C2/m", "share_of_atoms": 0.2, "formation_energy_eV_per_atom": -1.983, "structure_is_from": "the Materials Project"}], "energy_above_that_mixture_meV_per_atom": 31}, "structure": {"cell": {"a": 8.207, "c": 20.187}, "sites": [["K", "3a", 0, 0, 0], ["In", "3a", 0, 0, 0.2104], ["In", "3a", 0, 0, 0.7192], ["Pu", "3a", 0, 0, 0.5106], ["Br", "9b", 0.0138, 0.7355, 0.6031], ["Br", "9b", 0.069, 0.3395, 0.104]], "relaxed_in": "r²SCAN+U (U = 1 eV on Pu)", "before_relaxation": {"source": "a calculated one from the Alexandria database", "space_group": "R3", "cell": {"a": 8.136, "c": 21.198}, "sites": [["K", "3a", 0, 0, 0], ["In", "3a", 0, 0, 0.203], ["In", "3a", 0, 0, 0.71], ["Pu", "3a", 0, 0, 0.509], ["Br", "9b", 0.0104, 0.7309, 0.597], ["Br", "9b", 0.0639, 0.3455, 0.1031]]}}, "notes_on_the_results": {"notes": ["Through its 6 Br, In1 shares edges with 3 Pu, and corners with 6 In (In–Br–In 115 to 129°). Through its 6 Br, In2 shares a face with 1 Pu, and corners with 6 In (In–Br–In 115 to 129°) and 3 Pu. Through its 6 Br, Pu shares a face with 1 In, edges with 3 In, and corners with 3 In. That count leaves out K.", "The magnetic order is undecided, since the lowest states are too close to rank with confidence. The spins lie 8.2 Å or more apart and hardly couple, so they would be paramagnetic at all but the lowest temperatures.", "The gap depends on the order: in r²SCAN+U and on the same k-points, another state, with opposed spins and no net moment, has a gap that is 0.07 eV wider.", "An order of the f orbitals strains the crystal by up to 0.3% and shifts atoms by up to 0.04 Å, which is averaged out in the structure that is given.", "Occupations of the f shells' natural orbitals, out of 1 for each spin, with U = 1 eV on Pu: Pu, majority 1.00 × 2, 0.99 × 3, 0.07 × 2 and minority 0.04 × 2, 0.03, 0.01 × 3, 0.00. These 5f orbitals are found without spin–orbit coupling, which would mix them, so the real states are combinations of them.", "The electrons with a U may settle in several states, and this is the lowest that a search found in this cell. The orbitals with a U have less symmetry than the starting structure, and the atoms were free to follow.", "The band gap is indirect, from Γ to the zone-boundary point k = (0.5, 0, 0.5). Both edges of the gap belong to the majority spin. The least direct gap within one spin lies at Γ. Here k is in the reciprocal axes of the conventional cell."]}, "run_times": {"relaxation_and_ground_state": ["The learned potential PET-OMat, first guess at the structure, which DFT may not use (10 atoms): 10 s on 4 vCPUs (Intel Xeon).", "r²SCAN+U single point, 12 runs (10 atoms, spin-polarised): from 49 s (3×3×3 k-mesh, light settings) to 7.2 min (3×3×3 k-mesh) on 4 vCPUs (Intel Xeon), summing to 24 min.", "r²SCAN+U single point, 7 runs (20 atoms, 12 k-points, spin-polarised, light settings): 16 to 27 s each on 16 vCPUs (Intel Xeon), summing to 2.6 min.", "r²SCAN+U search for the lowest filling of the orbitals, 3 runs (10 atoms, spin-polarised, light settings): from 42 s (8 k-points) to 4.5 min (9 k-points) on 4 vCPUs (Intel Xeon), summing to 8.3 min.", "r²SCAN+U relaxation, 6 runs (spin-polarised): from 3.6 min (20 atoms, 72 k-points, 2 steps) to 9.3 min (10 atoms, 3×3×3 k-mesh, 16 steps) on 16 vCPUs, summing to 39 min.", "r²SCAN+U single point with band energies, 3 runs (10 atoms, spin-polarised): from 42 s (3×3×3 k-mesh, bands at 17 k-points) to 3.0 min (144 k-points, bands at 37 k-points) on 16 vCPUs (Intel Xeon), summing to 6.5 min.", "r²SCAN+U+SOC single point with band energies (10 atoms, 3×3×3 k-mesh, bands at 17 k-points): 3.1 min on 16 vCPUs (Intel Xeon).", "Together these used 16 vCPU-hours."]}}